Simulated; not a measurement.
{"material": "amorphous Zr₅₈N₃₄Pd₈", "nominal_atomic_percent": {"N": 34.0, "Pd": 8.0, "Zr": 58.0}, "how_its_cells_were_made": "The learned potential PET-MAD-S 1.6 cooled 6 melts of about 100 atoms (starting temperature 3600 to 3900 K) at 83 to 770 K/ps, with its pressure corrected to DFT's, to 45% of their starting temperature, and then to 300 K in a few ps. VASP, in r²SCAN at one k-point, without spin, then relaxed each glass's atoms and volume at 0 K. Springs keep nitrogen atoms from pairing while a cell is hot, so a real melt might lose that nitrogen as gas. So fast a quench leaves more disorder than a real glass has, and the composition may really crystallise or unmix.", "cell": "Number 1 of 6. One cell's values scatter about the glass's.", "atoms_in_the_cell": {"N": 34, "Pd": 8, "Zr": 58}, "structure": {"method": "A learned potential's quench, relaxed in r²SCAN by VASP.", "cubic_cell_side_angstrom": 11.753, "positions_angstrom": {"N": [[4.83, 10.69, 8.7], [0.83, 0.33, 8.02], [6.41, 10.06, 0.13], [6.97, 2.37, 11.69], [0.68, 8.11, 4.23], [3.1, 7.84, 5.7], [4.03, 7.93, 3.06], [8.85, 6.12, 5.73], [6.45, 6.07, 4.33], [8.68, 4.15, 9.38], [10.09, 8.5, 0.97], [4.18, 7.67, 10.93], [2.91, 4.58, 5.49], [7.75, 7.48, 8.1], [0.54, 3.93, 0.45], [7.7, 10.02, 3.1], [3.96, 10.86, 5.45], [1.08, 8.35, 0.02], [7.18, 8.57, 5.73], [0.54, 4.93, 4.0], [10.15, 1.91, 11.23], [9.45, 5.97, 3.06], [7.33, 7.71, 1.72], [11.26, 6.29, 6.73], [9.13, 4.32, 0.78], [2.25, 1.48, 2.45], [1.87, 9.98, 2.1], [6.81, 1.19, 8.51], [1.54, 1.08, 10.94], [3.8, 3.2, 11.61], [5.86, 5.45, 0.47], [10.64, 6.39, 10.77], [5.14, 2.26, 5.71], [1.32, 2.31, 5.82]], "Pd": [[4.94, 7.33, 8.88], [8.99, 2.51, 5.77], [9.38, 10.36, 9.08], [0.03, 3.28, 8.5], [5.09, 4.57, 8.57], [3.06, 4.99, 1.89], [10.64, 11.18, 0.82], [10.5, 2.12, 3.53]], "Zr": [[3.03, 8.11, 1.12], [4.1, 0.88, 3.99], [9.53, 7.88, 6.95], [6.31, 7.65, 11.5], [3.43, 6.06, 7.02], [8.03, 7.86, 3.89], [4.49, 9.93, 10.67], [1.51, 10.55, 0.03], [11.38, 0.74, 9.89], [6.86, 1.75, 4.27], [4.13, 5.42, 11.02], [1.85, 3.07, 3.81], [8.31, 0.08, 6.94], [6.64, 2.94, 7.2], [11.3, 1.4, 6.53], [0.86, 11.71, 3.04], [11.21, 9.94, 5.09], [3.28, 2.79, 6.87], [10.48, 4.12, 10.82], [8.14, 4.74, 4.22], [1.05, 7.84, 6.47], [9.14, 11.53, 3.51], [5.27, 2.2, 10.1], [0.1, 10.07, 8.05], [10.84, 6.56, 4.57], [10.99, 4.5, 2.29], [8.38, 9.66, 1.07], [2.66, 0.23, 9.13], [5.36, 3.3, 1.38], [6.32, 10.41, 4.83], [2.26, 8.05, 9.84], [8.82, 2.26, 1.15], [3.63, 9.47, 7.22], [3.27, 1.18, 0.64], [4.91, 4.28, 4.7], [9.57, 4.62, 7.34], [2.26, 6.4, 3.97], [0.25, 1.87, 0.87], [8.72, 6.49, 9.56], [6.6, 9.17, 7.72], [6.3, 0.41, 1.0], [9.2, 6.56, 0.96], [2.68, 9.45, 4.08], [5.12, 7.72, 5.01], [6.96, 11.12, 9.87], [5.64, 9.31, 2.22], [5.51, 6.34, 2.37], [1.98, 3.29, 10.47], [0.81, 6.11, 0.16], [10.91, 8.6, 10.79], [2.0, 0.03, 6.04], [0.76, 4.52, 6.13], [5.16, 0.35, 7.07], [8.47, 2.01, 9.76], [0.06, 8.66, 2.17], [6.87, 6.17, 6.7], [7.35, 4.44, 11.12], [0.07, 6.19, 8.83]]}}, "density": {"method": "The volume that VASP's r²SCAN gave after the learned potential's quench.", "known_error": "Against 31 measured amorphous metals it was 3% high on average, and its root-mean-square error in a change was 9%.", "g_per_cm3": 6.77}, "resistivity": {"method": "Calculated by the Kubo–Greenwood formula, in r²SCAN without spin, by our plane-wave PAW DFT code, at 500 eV on a shifted 3×3×3 mesh. The formula's delta function is broadened to a half-width of 0.1 eV at 1/e of its height. The conductivity is averaged over the axes. The structure is VASP's relaxed one, with no thermal motion, so the temperature enters only by the Fermi function. Spin–orbit coupling, localisation beyond the cell, and a real sample's impurities, voids and surfaces are left out.", "known_error": "It narrowly missed our bar on 93 measured amorphous metals with under 40% of Mn, Fe and Co. It was about 10% low on average, and the root-mean-square error of the logarithm was 26% (32% among films), against 53% for one constant. By a split made afterwards, the 71 that are based on transition metals give 21% against 28%, with 83% of clearly different pairs in the right order, where our bar is 85%. All ten that measure over 300 µΩ cm came out at 0.4 to 0.7 of that. Only one of the 93 held nitrogen, and none was a boride or phosphide of an early transition metal.", "cautions": ["Some of these results are doubtful; see the notes after them."], "at_300_k_microohm_cm": 251.0, "at_other_broadenings_microohm_cm": {"0.05 eV": 264.0, "0.2 eV": 248.0, "0.4 eV": 236.0}, "notes_on_the_results": {"cautions": ["In this cell, Bragg reflections are stronger than in most of our glasses, and such partial order can lower the resistivity.", "The ten checked alloys that were calculated at over 200 µΩ cm came out at 0.5 to 1.4 of their measured values, and mostly too low."]}}, "density_of_states": {"method": "Our sums over the same levels, in r²SCAN without spin, by our plane-wave PAW DFT code, each broadened by exp(−x²/s²) with s = 0.15 eV, and counting both spins.", "known_error": "It wasn't checked against measurements. A measured Sommerfeld coefficient is larger than the bare one, by the electrons' coupling to vibrations and spins.", "at_the_fermi_level_per_ev_and_atom": 0.53}, "run_times": ["r²SCAN ground state and Kubo–Greenwood sums in our DFT code (100 atoms): 208 s on 16 vCPUs (AMD EPYC)."]}